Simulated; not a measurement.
{"fragment": "I", "formula": "I", "face": "IrSi(011)", "about": "Part of a network of reactions for the thermal atomic layer deposition of IrSi on itself. The slab was cut from the crystal at rev-vdW-DF2's lattice (a = 5.556, b = 3.295, c = 6.265 Å), and is 7.4 Å thick, with its lowest 50% of atoms held and Si outermost. In rev-vdW-DF2 it had the lowest surface energy, by only 1 to 3%, of 38 endings of 9 low-index faces that aren't polar, each in its smallest cell, at chemical potentials midway between those of the film's equilibria with its two neighbouring solids. In rev-vdW-DF2's tests of this slab with Cl, CO and an adatom, a finer k-mesh than the energies' moved an energy of adsorption by up to 0.03 eV (1.6%), and more held layers by 0.07 eV (4.1%), where the percentages are of those energies' mean size.", "method": "Plane-wave PAW DFT. rev-vdW-DF2 made the structures and vibrations, from starts that learned potentials proposed, and r²SCAN+rVV10, optB88-vdW and RPBE are single points on those structures. optB88-vdW is close kin to rev-vdW-DF2, so their agreement shows little, and RPBE has no dispersion, so it binds large fragments too weakly. A star marks what is adsorbed. Each fragment is alone in its cell on a clean face, where a film that grows is crowded and rough. Energies are electronic, with no zero-point energy unless they say so. The slab is Ir48Si48, with its lowest 48 atoms held, in a cell of 1.57 nm² by 22.5 Å, with a dipole correction. Its k-mesh is 2×2 shifted for structures and 2×2 shifted for energies, which are extrapolated from a Gaussian smearing of 0.2 eV. Each energy had a search for lower electronic states. rev-vdW-DF2's also tested for a magnet, and the other methods have spin only where it found one. Free molecules and solids were relaxed in rev-vdW-DF2 too, in cells and meshes of their own, and each method has one cutoff for them and the slab. Atoms count as bonded within 1.22 times the sum of their covalent radii plus 0.1 Å, and hollows of different stacking aren't told apart. Wavenumbers are with the slab held still, so by the reduced mass the stretch of a bond to one of its atoms is too low, by up to about half where that atom is much the lighter.", "search": "The learned potential PET-MAD relaxed 32 starts, which were made by docking it at random sites. Another learned potential relaxed 48 more starts. DFT relaxed 5 of the proposed structures.", "known_errors": ["Against 9 binding energies of H, O and small molecules on Ru, Rh and Ir, derived from measurements, the mean absolute error was 0.33 eV (29% of the mean size) in rev-vdW-DF2, 0.49 (43%) in r²SCAN+rVV10, 0.33 (29%) in optB88-vdW and 0.29 (25%) in RPBE. In rev-vdW-DF2, all of them were too strong. RPBE's error is mostly that of NH₃ and two alkanes, which it binds too weakly or not at all. In rev-vdW-DF2, 7 differences between them of over 0.2 eV (0.61 on average) were 25% off, and 100% had the right sign. So rev-vdW-DF2 missed our pass mark (0.2 eV and 25%, with differences under 50% off and 85% right in sign). Trends between faces are barely tested. No measured case had a halogen, a precursor or a large ligand, or was on Mo or a compound.", "A random 75 early fragments were searched again, about three times as hard and from another seed. In rev-vdW-DF2 that found a state over 0.1 eV lower (3% of a mean formation energy) in 6 of them, by at most 0.8 eV. The larger ones among them had had about 50 to 65 starts on PET-MAD, where later ones have 112."], "adsorption_energy_eV": {"reaction": "I(g) → I*", "unpaired_electrons_in_the_gas": 1, "rev-vdW-DF2": -2.56, "r²SCAN+rVV10": -2.67, "optB88-vdW": -2.56, "RPBE": -2.14, "range": "0.53 eV, 21% of their mean size (0.11 eV without RPBE)", "signs": "agree"}, "formation_energy_eV": {"reaction": "HI(g) → I* + 0.5 H2(g)", "rev-vdW-DF2": -1.43, "r²SCAN+rVV10": -1.58, "optB88-vdW": -1.48, "RPBE": -1.11, "range": "0.47 eV, 34% of their mean size (0.15 eV without RPBE)", "signs": "agree"}, "desorption": {"about": "Whole, by detailed balance with an ideal gas, assuming that every collision sticks with no barrier, on 15 sites a nm². It may react sooner. The adsorbate's atoms vibrate harmonically on a rigid slab, with imaginary modes and those under 50 cm⁻¹ raised to that, which understates the entropy of what is loosely bound.", "°C": [200, 300, 400], "rev-vdW-DF2_zero_point_change_on_adsorbing_eV": 0.01, "free_energy_of_adsorption_at_10_Pa_eV": {"rev-vdW-DF2": [-1.57, -1.36, -1.16], "r²SCAN+rVV10": [-1.68, -1.48, -1.28], "optB88-vdW": [-1.57, -1.36, -1.16], "RPBE": [-1.15, -0.95, -0.74]}, "log10_rate_constant_per_s": {"rev-vdW-DF2": [-12.8, -8.2, -4.9], "r²SCAN+rVV10": [-14.1, -9.2, -5.8], "optB88-vdW": [-12.9, -8.2, -4.9], "RPBE": [-8.4, -4.5, -1.8], "range": [5.7, 4.7, 4.0], "range_without_RPBE": [1.3, 1.0, 0.9]}}, "in_rev-vdW-DF2": {"bonded": "I to 1 Si", "bonds_to_the_slab_Å": {"I1–Si(s)": [2.49]}, "bader_charge_e": -0.47, "work_function_eV": {"clean": 4.95, "with_it": 5.13}, "largest_move_of_a_slab_atom_Å": 0.17, "wavenumbers_cm-1": "25 31 137", "poses_and_their_eV_above_it_on_the_structures_mesh": [["I to 1 Si", 0.0], ["I to 2 Ir and 1 Si", 0.07]], "structure_Å": "I1 0.00 0.00 2.64; Si(s) -0.31 0.13 0.17"}, "run_times": ["a search for a fragment's poses with the learned potential PET-MAD (97 atoms): 47 s on 16 vCPUs (AMD EPYC).", "relaxations with a learned potential, and not DFT (97 atoms): 4 s on one shared H100.", "rev-vdW-DF2 relaxation of a slab, 6 runs (96 to 97 atoms): 55 to 261 s each on 16 vCPUs (AMD EPYC, Intel Xeon).", "rev-vdW-DF2 single point on a slab, with a search for lower electronic states, 4 runs (96 to 97 atoms): 24 to 869 s each on 16 vCPUs (AMD EPYC, Intel Xeon).", "r²SCAN+rVV10 single point on a slab, with a search for lower electronic states, 2 runs (96 to 97 atoms): 117 to 126 s each on 16 vCPUs (AMD EPYC).", "optB88-vdW single point on a slab, with a search for lower electronic states, 2 runs (96 to 97 atoms): 24 to 110 s each on 16 vCPUs (AMD EPYC, Intel Xeon).", "RPBE single point on a slab, with a search for lower electronic states, 2 runs (96 to 97 atoms): 22 to 26 s each on 16 vCPUs (AMD EPYC).", "rev-vdW-DF2 force constants of an adsorbate by finite differences in the DFT code (97 atoms): 119 s on 16 vCPUs (AMD EPYC)."]}